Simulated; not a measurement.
{"formula": "NpOs2Si2", "space_group": "I4/mmm", "property": "plasma frequency and Fermi velocity", "method": {"name": "r²SCAN", "program": "The DFT code and BoltzTraP2 26.3.1", "known_error": "In our tests on 28 metals, its plasma frequencies missed the measured ones by 13% in the median and were mostly too high, most of all in the magnets Fe and FeSn, at 1.7 and 2.6 times the measured."}, "notes": ["BoltzTraP2 interpolated the bands from 1024 irreducible k-points. The sums over the Fermi surface are at 300 K, without spin–orbit coupling, averaged over magnetic domains. The plasma frequency is Drude's, unscreened. All electrons are taken to have one mean free path λ, which isn't calculated. Correlations that make electrons heavier are left out.", "In reality an actinide's 5f bands are much changed by spin–orbit coupling and by correlation, which are left out, so these figures are only a rough guide wherever those bands reach the Fermi level.", "These are the figures of the magnetic order that is given, and can change much with that order.", "The remaining notes are on the crystal's structure and ground state.", "A partly filled 5f shell has several states in r²SCAN, and a calculation can end in one that is up to 0.1 eV per atom above the lowest, with another gap and another ranking of the magnetic orders. In our tests, r²SCAN's volumes for metals with moments on uranium, plutonium or americium ran from 6% too small to 15% too large.", "The ground state's moments on neptunium are the spins alone, without the orbital moments that spin–orbit coupling brings. The real moments on neptunium, and their order, may be quite different, and in many such metals they vanish.", "DFT can miss strong correlation in the 5f bands of neptunium, so the real states at the Fermi level may be quite different.", "r²SCAN can give a metal moments that are too large, or that the real one lacks, and can choose the wrong order."], "structure": {"cell": {"a": 4.183, "c": 9.662}, "sites": [["Np", "2a", 0, 0, 0], ["Os", "4d", 0, 0.5, 0.25], ["Si", "4e", 0, 0, 0.3699]], "relaxed_in": "r²SCAN", "starting_structure": "a calculated one from the Materials Project"}, "values": {"plasma_frequency_eV": 3.75, "rms_fermi_velocity_1e5_m_per_s": 4.37, "resistivity_times_mean_free_path_1e-16_ohm_m2": 16.3, "lowest_plasma_frequency_eV": 3.36, "highest_plasma_frequency_eV": 4.42, "resistivity_times_mean_free_path_along_best_axis_1e-16_ohm_m2": 12.4, "resistivity_times_mean_free_path_along_worst_axis_1e-16_ohm_m2": 19.3, "spin_polarisation_of_current_percent": -9}, "ground_state": {"method": "r²SCAN", "program": "dft", "energy_above_hull_meV_per_atom": 0, "magnetic_order": "ferromagnetic", "kind_of_order_is_decided_in_this_method": false}, "notes_on_the_results": {"notes": ["The plasma frequency is 3.36 eV in the ab plane and 4.42 along c, with a root mean square of 3.75.", "The resistivity times λ is 19.3 × 10⁻¹⁶ Ω m² in the ab plane and 12.4 along c, with a harmonic mean of 16.3.", "The mean plasma frequency is 2.53 eV for the majority spin and 2.76 eV for the minority spin, which add in squares. In these sums the two spins have 0.26 and 0.22 states per eV and atom, with root-mean-square velocities of 4.03 and 4.73 × 10⁵ m/s. With one relaxation time, the current's spin polarisation is 9%, in favour of the minority spin."]}, "run_times": {"this_property": ["r²SCAN single point with band energies, 5 runs (5 atoms, 1,125 k-points, spin-polarised): from 24 s (bands at 152 k-points) to 49 s (bands at 1,024 k-points) on 16 vCPUs (AMD EPYC), summing to 2.8 min.", "BoltzTraP2, band interpolation and Boltzmann transport, 3 runs (5 atoms, 11 bands): from 7 s (152 irreducible k-points) to 10 s (1,024 irreducible k-points) on 4 vCPUs (AMD EPYC), summing to 25 s.", "Together these used 46 vCPU-minutes."]}}